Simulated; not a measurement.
{"formula": "MgTiRhAl", "space_group": "F-43m", "property": "refractive index and optical absorption", "method": {"name": "r²SCAN by independent particles, moved to HSE06's gap, without excitons, local fields, phonons or spin–orbit coupling", "program": "dft", "known_error": "In our tests on 54 crystals with direct gaps over 1.2 eV, it missed the refractive index measured below the gap by 3% on average, while Abbe numbers were about a quarter too high, and absorption near the edge was often only half the measured."}, "notes": ["The onsets share the error of HSE06's gap. In our tests on 13 compounds of Ru, Rh or Os without moments, to which it gave under 2.3 eV, HSE06's gap was always wider than the measured one, by 0.35 eV on average.", "The remaining notes are on the crystal's structure and ground state.", "In an intermetallic compound, boride, carbide or silicide of a transition metal, the gap in r²SCAN can be too wide as well as too narrow."], "caution": "Some of these results are doubtful; see the notes after them.", "structure": {"cell": {"a": 6.227}, "sites": [["Mg", "4a", 0, 0, 0], ["Ti", "4c", 0.25, 0.25, 0.25], ["Rh", "4b", 0.5, 0.5, 0.5], ["Al", "4d", 0.75, 0.75, 0.75]], "relaxed_in": "r²SCAN", "starting_structure": "a calculated one from the Open Quantum Materials Database"}, "values": {"refractive_index_at_long_wavelengths": 4.46, "electronic_permittivity": 19.9, "refractive_index_at_589_nm": 7.68, "abbe_number": null, "onset_of_direct_absorption_at_1_per_μm_eV": 1.84, "onset_above_band_gap_eV": 0.74, "onset_of_direct_absorption_at_10_per_μm_eV": 1.89, "direct_absorption_at_589_nm_per_μm": 60, "efficiency_of_an_ideal_solar_cell_0.5_μm_thick_by_direct_absorption_percent": 13.3}, "ground_state": {"method": "r²SCAN", "program": "dft", "energy_above_hull_meV_per_atom": 64, "magnetic_order": "none"}, "notes_on_the_results": {"notes": ["Every transition is moved up by 0.34 eV, which makes the least direct gap 1.84 eV, as in HSE06. The band gap in HSE06 is 1.10 eV, and without phonons nothing is absorbed between the two.", "The transition across r²SCAN's least direct gap, at L, is weak: its Kane energy 2|p|²/m is 0.06 eV, as a mean over polarisations. That is summed over the 2 transitions within about 0.03 eV of the lowest. The first transition at that point whose mean Kane energy is 1 eV or more lies 0.16 eV higher. But absorption is strong just above that gap, so the transition across the least direct gap doesn't describe the edge.", "Up to 9 eV, the mean ε₂, smoothed, has peaks of 57 at 2.2 eV, 23 at 4.2 eV, 14 at 5.6 eV and 7.9 at 7.2 eV.", "Light of 589 nm lies above the direct gap, so the index there is the real part of a complex one, which we haven't tested and which can change fast with the wavelength. The index doesn't rise from 656 nm to 486, where it is 7.53 and 3.14, so it has no Abbe number.", "Sunlight (AM1.5G) offers 44.2 mA/cm² above the band gap of 1.10 eV, of which a film 500 nm thick on a mirror, with no reflection at its front, absorbs 18.4 by direct transitions. With only the radiative loss of a perfect absorber with that gap, a film's efficiency would be 13.3%. With so indirect a gap a real film also absorbs with a phonon's help, as silicon does, and could be far more efficient."]}, "run_times": {"this_property": ["HSE06 single point with band energies (4 atoms, 6×6×6 k-mesh, bands at 2 k-points): 20 s on 16 vCPUs (AMD EPYC).", "r²SCAN single point with independent-particle optics, 2 runs (4 atoms, 8×8×8 k-mesh): 8 s (1 k-point for the optics, 17 empty bands) and 16 s (24 empty bands) on 4 vCPUs (AMD EPYC).", "Together these used 6.9 vCPU-minutes."]}}